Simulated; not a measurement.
{"formula": "Sr2Cu2TeSF2", "space_group": "P4mm", "property": "band gap under pressure", "method": {"name": "r²SCAN, from cells of slightly less and more volume with the shape and atoms relaxed, at 0 K", "program": "dft", "known_error": "In our tests of r²SCAN on nine mostly stiff crystals without moments, the gap's dE/d ln V was on average 1.0 eV from the measured one and its dE/dP 7 meV per GPa, though a soft crystal's error per GPa can be many times that."}, "notes": ["The slopes leave out spin–orbit coupling, which can change them.", "The remaining notes are on the crystal's structure and ground state.", "r²SCAN puts Cu's and Ag's filled d levels too high, so such a compound's gap is typically 0.6 to 1.1 eV too narrow, and can close.", "With spin–orbit coupling a gap in r²SCAN is usually too narrow, so it needn't be nearer the real one than the gap without."], "values": {"gap_slope_with_pressure_meV_per_GPa": 68.7, "gap_slope_with_log_volume_eV": -4.42, "least_direct_gap_slope_with_log_volume_eV": -4.42, "hydrostatic_bulk_modulus_GPa": 64.4}, "structure": {"cell": {"a": 4.077, "c": 9.024}, "sites": [["Sr", "1a", 0, 0, 0], ["Sr", "1b", 0.5, 0.5, 0.3121], ["Cu", "2c", 0.5, 0, 0.6976], ["Te", "1a", 0, 0, 0.5072], ["S", "1b", 0.5, 0.5, 0.8406], ["F", "2c", 0.5, 0, 0.1573]], "relaxed_in": "r²SCAN", "starting_structure": "a calculated one from the Open Quantum Materials Database"}, "ground_state": {"method": "r²SCAN", "program": "dft", "energy_above_hull_meV_per_atom": 39, "band_gap_eV": 1.67, "band_gap_with_spin_orbit_eV": 1.56, "magnetic_order": "none"}, "notes_on_the_results": {"notes": ["With 2% less and more volume (steps of 0.02 in ln V), and the shape and atoms relaxed, the pressure changes by +1.34 and −1.23 GPa, which is a bulk modulus of 64.4 GPa. Each 1% of volume changes a by 0.28% and c by 0.44%.", "The r²SCAN gap changes by +88 meV when squeezed and by −89 meV when stretched, so dE/d ln V is −4.42 eV and dE/dP is 68.7 meV per GPa.", "The gap stays direct, so the least direct gap has nearly the same slope."]}, "run_times": {"this_property": ["r²SCAN relaxation in a fixed cell, 5 runs (8 atoms, 256 k-points): from 11 s (1 step) to 32 s (4 steps) on 4 vCPUs (AMD EPYC), summing to 97 s.", "r²SCAN single point with band energies, 3 runs (8 atoms, 64 k-points, bands at 24 k-points): 9 to 10 s each on 4 vCPUs (AMD EPYC), summing to 29 s.", "Together these used 8.4 vCPU-minutes."]}}